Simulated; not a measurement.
{"formula": "FeAl2S4", "space_group": "I-42m", "property": "magnetic ordering temperature, exchange couplings and magnons", "method": {"name": "r²SCAN fit to collinear orders' energies, with a classical Monte Carlo", "program": "The DFT code and UppASD 6.0.2", "known_error": "On insulators in our tests, it came within a quarter of the measured ordering temperature for 8 of 17, and was mostly too high."}, "notes": ["These values belong to the calculated collinear order, which may well not be the real one, and another order would have others.", "The couplings are from the energies of collinear orders, with the relaxed crystal held. 12 runs were made, in cells of up to 28 atoms. The k-meshes have 24 to 75 points.", "The model leaves out anisotropy, which can hold a collinear order against a small gain.", "The Curie–Weiss temperature is much rougher than an ordering temperature, and can have the wrong sign where couplings compete.", "A coupling's neighbours are the number of such pairs that an atom of its first site has, on average.", "With the same couplings, quantum spins S would have mean-field and Curie–Weiss temperatures (S + 1)/S times as large as these classical ones.", "For Cr, Mn, Fe and Ni, r²SCAN's couplings are about 1.2 to 2.2 times too strong (judging by Alaei et al., arXiv:2504.15764). Classical spins order too low, which partly hides that in the temperature.", "The remaining notes are on the crystal's structure and ground state.", "r²SCAN can choose the wrong magnetic order, or give one to a crystal that really has none."], "caution": "Some of these results are doubtful; see the notes after them.", "values": {"neel_temperature_K": null, "mean_field_temperature_K": null, "curie_weiss_temperature_K": -73, "model_keeps_the_order": false, "magnon_bandwidth_meV": null, "mean_spins_with_what_they_induce_μB": {"Fe": 4.0}, "chief_couplings": [{"pair": "Fe–Fe", "distance_Å": 5.17, "neighbours": 4, "spins": "half opposed", "J_meV": -1.07}, {"pair": "Fe–Fe", "distance_Å": 6.59, "neighbours": 8, "spins": "half opposed", "J_meV": -0.94}, {"pair": "Fe–Fe", "distance_Å": 7.31, "neighbours": 4, "spins": "opposed", "J_meV": -1.74}]}, "structure": {"cell": {"a": 5.166, "c": 10.981}, "sites": [["Fe", "2a", 0, 0, 0], ["Al", "4d", 0, 0.5, 0.25], ["S", "8i", 0.245, 0.245, 0.3726]], "relaxed_in": "r²SCAN", "starting_structure": "a calculated one from the Alexandria database"}, "ground_state": {"method": "r²SCAN", "program": "dft", "energy_above_hull_meV_per_atom": 0, "magnetic_order": "antiferromagnetic"}, "notes_on_the_results": {"notes": ["They are fitted to E = −Σ J e·e over pairs of unit vectors, so a positive J favours parallel spins. There are 3 couplings, out to 7.3 Å, which take in those of longer bonds. The fit misses the energies by 0.04 meV per spin, where those energies span 13 meV per spin.", "All of one atom's couplings add up to: Fe +6.97 meV. In such a sum each counts as positive where it favours this order. In the model, parallel spins lie 13 meV per spin above this order, with the structure held.", "Cooled in UppASD, the model ends in a spiral or canted state, 0.38 meV per spin below this order. That gain is 9.9% of the cooled state's energy. In that state the Fe–Fe pairs at 6.59 Å that are parallel in this order have a mean cosine of −0.14, and the Fe–Fe pairs at 6.59 Å that are opposed in this order have a mean cosine of −0.26.", "In a classical Monte Carlo (UppASD) the cooled state orders at 16 K, against 30 K in mean field. Since that state isn't the collinear order that was calculated, neither of its temperatures is given as a value.", "The remaining notes are on the crystal's structure and ground state.", "Without a U, the gap in r²SCAN of a compound with moments on an open d shell can be several times too narrow."]}, "run_times": {"this_property": ["r²SCAN single point, 6 runs (14 atoms, spin-polarised): from 16 s to 27 s (both of those: 30 k-points) on 4 vCPUs (Intel Xeon), summing to 2.2 min.", "r²SCAN single point, 6 runs (28 atoms, spin-polarised): from 10 s to 19 s (both of those: 24 k-points) on 16 vCPUs (Intel Xeon), summing to 93 s.", "UppASD, classical Heisenberg Monte Carlo temperature scan with the model's ground state (2 spins and 16 couplings per cell, supercells of some thousands of spins): 25 s on 16 vCPUs (Intel Xeon).", "Together these used 40 vCPU-minutes."]}}